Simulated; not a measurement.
{"formula": "TlCu3Br8", "space_group": "Pm", "property": "Bader charges", "method": {"name": "r²SCAN+U+rVV10 (U = 3 eV on Cu), with Bader's analysis of the density", "program": "our DFT code", "known_error": "In our tests on over 100 crystals, our DFT code's and VASP's mean charges of an element differed by 0.01 e in the median, and by about 0.3 e at most, in perchlorates, where our DFT code's match a calculation with all the electrons."}, "notes": ["Sites are numbered by element in the order of the structure's list, and are given only where an element's atoms differ by 0.05 e or more.", "A Bader charge is not an oxidation state: in a salt it's usually smaller, and in an alloy it also counts how the atoms share the space.", "Our own script averages the atoms' charges, and gives any maximum of the density on a bond between two like atoms of a non-metal or metalloid to those atoms.", "Electrons between the atoms, as in an electride, count as an atom's unless the density has a maximum there.", "The values leave out spin–orbit coupling.", "The remaining notes are on the crystal's structure and ground state.", "r²SCAN+U+rVV10 can choose the wrong magnetic order, or give one to a crystal that really has none."], "caution": "The crystal's structure or ground state is in some doubt; see the notes after the results.", "structure": {"cell": {"a": 9.297, "b": 3.674, "c": 9.78, "beta": 104.29}, "sites": [["Tl", "1a", 0, 0, 0], ["Cu", "1a", 0.235, 0, 0.4496], ["Cu", "1b", 0.5758, 0.5, 0.8329], ["Cu", "1b", 0.8048, 0.5, 0.4058], ["Br", "1a", 0.2453, 0, 0.2063], ["Br", "1a", 0.4636, 0, 0.9346], ["Br", "1a", 0.6279, 0, 0.3529], ["Br", "1a", 0.7255, 0, 0.7591], ["Br", "1a", 0.9851, 0, 0.4895], ["Br", "1b", 0.0936, 0.5, 0.8341], ["Br", "1b", 0.3707, 0.5, 0.5721], ["Br", "1b", 0.8403, 0.5, 0.1181]], "relaxed_in": "r²SCAN+U+rVV10 (U = 3 eV on Cu)", "starting_structure": "a calculated one from the Alexandria database"}, "values": {"mean_charges_e": {"Tl": 1.1, "Cu": 0.72, "Br": -0.41}, "charges_of_unlike_sites_e": {"Cu1": 0.6, "Cu2": 0.8, "Cu3": 0.76, "Br1": -0.38, "Br2": -0.38, "Br3": -0.38, "Br4": -0.42, "Br5": -0.43, "Br6": -0.36, "Br7": -0.48, "Br8": -0.42}, "mean_basin_volumes_Å3": {"Tl": 19.5, "Cu": 13.9, "Br": 32.7}}, "ground_state": {"method": "r²SCAN+U+rVV10", "program": "our DFT code", "energy_above_hull_meV_per_atom": 69, "magnetic_order": "ferromagnetic"}, "notes_on_the_results": {"notes": ["The remaining notes are on the crystal's structure and ground state.", "The crystal's relaxation began in space group Cm with 12 atoms in the primitive cell, and didn't keep that symmetry.", "The crystal comes out as a metal with its U, which suits insulators: a U favours moments, and an order of charges or orbitals that would open a gap can be missed."]}, "run_times": {"this_property": ["Our DFT code, r²SCAN+U+rVV10 single point with Bader charges (24 atoms, 160 k-points, spin-polarised): 11 min on 16 vCPUs (Intel Xeon)."]}}